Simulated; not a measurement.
{"formula": "Cu6SnWS8", "space_group": "F-43m", "property": "point defect", "of": {"defect": "Co on Sn's site"}, "method": {"name": "r²SCAN supercell at one k-point, searched from several starting structures in PBEsol, corrected for its size, and set against HSE06's band edges", "program": "VASP 6.6.1, with our DFT code for the band edges and the permittivity, and pydefect 0.10.1 for the correction", "known_error": "Twenty-nine levels of Ti to Cu, nearly all in tetrahedral semiconductors, were 0.2 eV from measured ones on average, but both in gaps of over 3.5 eV were 0.8 too high; formation energies were 0.5 eV off for Schottky and Frenkel pairs, nearly all in halides, and a like calculation of neutral oxygen vacancies was 0.8 eV off."}, "notes": ["Where Co has a partly filled d or f shell, its levels are less sure, since r²SCAN misplaces such a shell.", "Only the nearest neighbours are listed, so longer bonds may be left out.", "The remaining notes are on the crystal's structure and ground state.", "r²SCAN puts Cu's and Ag's filled d levels too high, so such a compound's gap is typically 0.6 to 1.1 eV too narrow, and can close."], "caution": "Some of these results are doubtful; see the notes after them.", "values": {"host_band_gap_eV": 1.6, "stable_charges": [1, 0, -1, -2], "further_charges_may_be_stable": true, "transition_levels": [{"charges": "+1/0", "above_valence_band_eV": null, "below_conduction_band_eV": null}, {"charges": "0/-1", "above_valence_band_eV": null, "below_conduction_band_eV": null}, {"charges": "-1/-2", "above_valence_band_eV": null, "below_conduction_band_eV": null}], "formation_energy_with_fermi_level_at_valence_band_top_eV": {"+1": -0.24, "0": null, "-1": null, "-2": 2.67}, "formation_energy_with_fermi_level_in_mid_gap_eV": null, "growth_for_these_energies": {"favours_the_defect": "most", "chemical_potentials_from_elements_at_0_K_eV": {"Co": -0.96, "Sn": -1.72}, "in_equilibrium_with": ["solid Cu₃S₂ (structure by analogy)", "solid WS₂ from the Materials Project", "solid CuS from the Materials Project", "solid CuCo₂S₄ from the Materials Project"]}, "unpaired_electrons": {"+1": 0, "0": 1, "-1": 2, "-2": 3}}, "structure": {"cell": {"a": 10.808}, "sites": [["Cu", "24f", 0.2515, 0, 0], ["Sn", "4c", 0.25, 0.25, 0.25], ["W", "4a", 0, 0, 0], ["S", "16e", 0.3803, 0.3803, 0.3803], ["S", "16e", 0.8795, 0.8795, 0.8795]], "relaxed_in": "r²SCAN", "starting_structure": "a calculated one from the Materials Cloud three-dimensional crystals database, as copied in the data set Massive Atomic Diversity"}, "ground_state": {"method": "r²SCAN", "program": "our DFT code", "energy_above_hull_meV_per_atom": 0, "magnetic_order": "none"}, "notes_on_the_results": {"notes": ["Charges from +1 to −3 were calculated, in a supercell of 64 atoms whose images lie 10.8 Å apart. There, at one mean-value k-point, away from Γ, VASP relaxed 22 defect structures with PBEsol, and then, with r²SCAN, the best at each charge that the defect held. A relaxation stops, often at its first step in the second functional, once it is predicted to gain under 4 meV more in the first or 8 meV in the second, and that gain is counted. One that runs out of steps may have up to 50 meV left. The size correction (after Kumagai and Oba) uses a static permittivity of 8.4.", "Aligned by the mean electrostatic potential, HSE06's valence-band top lies 0.66 eV below r²SCAN's, and its conduction-band bottom 0.14 eV above r²SCAN's, whose gap is 0.80 eV with the supercell's settings. These values leave out spin–orbit coupling, which narrows the ground state's gap by 0.03 eV. Unless it is said below, a deep level stays put while those edges move, so its depth changes by that edge's shift.", "It isn't clear whether one of its orbitals shifts with a band edge from r²SCAN to HSE06, which leaves its donor level (between 0.63 and 1.22 eV below the conduction-band bottom), its formation energy and its level (−1/−2) unsettled.", "At a charge of −1, with two unpaired electrons and 82% of the atoms' spin on one Co, it has 4 S at 2.27 Å, where Sn had 4 S at 2.44 Å. At a charge of −2, with three unpaired electrons and 84% of the atoms' spin on one Co, it has 4 S at 2.31 Å, where Sn had 4 S at 2.44 Å. At a charge of 0, with one unpaired electron and 65% of the atoms' spin on one Co, it has 4 S at 2.25 Å, where Sn had 4 S at 2.44 Å. At a charge of +1, it has 4 S at 2.16 Å, where Sn had 4 S at 2.44 Å.", "At a charge of −1 the defect can capture a hole from the valence-band top, which frees 1.09 eV. Its luminescence isn't settled, since its level (0/−1) turns on whether one of its orbitals moves with a band edge, which is in doubt, so these numbers are only for information. The atoms then move, by 0.9 amu^½ Å in mass-weighted distance, and give 0.05 eV to phonons, so the emission peaks at 1.04 eV. They relax too little within the cell for the phonons' energy to be told from noise, but by a classical estimate the band is 0.12 eV wide at half its height at 300 K. As it came, that energy is 28 meV, for a Huang–Rhys factor of 1.9, which is only for information. The two states' parabolas cross 5.0 eV up, which is the classical barrier to capture without light. Any error in HSE06's gap passes into these energies.", "These numbers aren't settled, and are only for information. With the Fermi level at the valence-band top, the formation energy came out at 0.14 eV at a charge of 0 and 1.23 eV at −1. Counted from the valence-band top, the runs put the level (+1/0) at 0.38 eV, the level (0/−1) at 1.09 eV and the level (−1/−2) at 1.44 eV. In mid-gap the formation energy came out at 0.14 eV.", "With the Fermi level at the valence-band top, the formation energy is 7.12 eV at a charge of −3. By these runs that charge is never stable, and in a larger cell the defect may not keep it.", "With the Fermi level less than 0.24 eV above the valence-band top, or less than 0.27 eV below the conduction-band bottom, its energy is below zero, so it would form until it had pushed the Fermi level back.", "The remaining notes are on the crystal's structure and ground state.", "Learned potentials relaxed some other structures of this formula and put them higher, and DFT didn't calculate them, so one may still be lower."]}, "run_times": {"this_property": ["Our DFT code, r²SCAN single point (16 atoms, 3×3×3 k-mesh): 11 s on 4 vCPUs (AMD EPYC).", "Our DFT code, HSE06 single point (16 atoms, 4×4×4 k-mesh): 38 s on 16 vCPUs (AMD EPYC).", "Our DFT code, r²SCAN single point with band energies (16 atoms, 4×4×4 k-mesh, bands at 4 k-points): 13 s on 4 vCPUs (AMD EPYC).", "Our DFT code, r²SCAN DFPT Γ-point phonons, permittivity and Born charges with their ground state (16 atoms, 5×5×5 k-mesh, further k-points of its own for the field's response): 98 s on 16 vCPUs (AMD EPYC).", "pydefect, finite-size charge corrections, 25 runs: 2 to 3 s each on 4 vCPUs (AMD EPYC), summing to 54 s.", "Its runs, timed or not, include those on the perfect crystal, and any on an element, but not those behind its hull of competing phases."]}}